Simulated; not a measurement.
{"what": "The passage of one Pt atom through monolayer 1H-MoS₂ with one Mo vacancy.", "series": ["Metals through monolayer 1H-MoS₂ with one Mo vacancy (the metal changes)", "Pt through openings in monolayer 1H-MoS₂ (the opening changes)", "Pt through sheets with one metal vacancy (the sheet changes)"], "method": "Plane-wave PAW DFT in our DFT code, with a smooth cutoff about 570 eV, Gaussian smearing of 0.01 eV, a dipole correction and a search for lower electronic states at each minimum and top. Structures, and every value that names no other method, are from r²SCAN+rVV10 on Γ alone, at its own lattice constant. The values of HSE06+rVV10, rev-vdW-DF2, RPBE are single points at those structures, and not their own minima or saddles. HSE06's rVV10 has our DFT code's own fitted damping. RPBE has no dispersion. Each value under energies includes the change that r²SCAN+rVV10 gave on a Γ-centred 3×3 k-mesh. The periodic cell is neutral, with one guest, and the sheet free-standing, with no substrate, metal film or field. Energies are static, with no zero-point or thermal terms, and with collinear spin and no spin–orbit coupling.", "search": "The learned potential PET-MAD-S 1.6 proposed the structures: it dropped the atom on up to ten spots of each face (or of one, where they're alike) and put it at 16 random places in the sheet, all within 2.4 Å of the defect's middle, and relaxed 1 way through, of which 1 had its minima relaxed in DFT. The minima and tops given here were then relaxed in r²SCAN+rVV10, with every atom free and the cell fixed, the tops by a climbing elastic band. The atom was also dropped into the widest channel, and straight over the potential's best landing, in r²SCAN+rVV10 itself. The path is the lowest over all those hops, which may be joined through copies by symmetry. Hops that looked far lower than the highest weren't climbed. No search was made for a path on which one of the sheet's atoms goes on in the guest's place, so a lower route may exist. Bands were split at their relaxed dips, which then count as stops.", "lab_check": "The barriers are unchecked, as we found no measured one for a metal's passage through a known opening. Against related measurements, mostly on supported sheets or bulk crystals, r²SCAN+rVV10 missed two of our marks. Taking a top under the free atom's energy plus 0.3 eV as passable, it gave 4 of 5 reported outcomes (3 of them inferred with DFT's help), but not the only one that was blocked, Au at bilayer silica. For K on graphene it gave a binding 46% (0.46 eV) stronger, and a height just over 7% lower, than those on graphite, against marks of 25% and 7%. It met our marks on 6 bond lengths in graphene's holes (1.2% off on average; 4 are EXAFS fits of N-doped carbon powders) and on adatoms' sites and magnetism (5 of 6 right, but not Co's site).", "known_errors": "The search can miss a lower path or minimum. A second one, with other random starts and twice the effort, moved 5 of 58 random cases' barriers by over 0.1 eV: one down by 0.4 eV (53%), and four up by 8 to 14%. Another learned potential led DFT to a barrier over 0.1 eV lower in 2 of 27 (by 4 to 5%), and to such a deeper minimum in 1 of 28 (by 7% of its binding). Cells about twice as large moved 10 barriers by 0.05 eV on average (1.5% of their mean, but 45% of the smallest), and their binding energies by up to 7%, though the cases that depend most on the k-mesh weren't among them. In 4 cases VASP, on the same structures, differed by up to 0.02 eV in the barrier (at most 8%) and up to 0.13 eV in the binding energy (29% of that one).", "definitions": "A minimum counts if the guest has pulled none of the sheet's atoms from its place and lies within 3.2 Å of the defect's axis, or else only where no other was found. A landing is the lowest such one that an atom dropped from that side relaxed into, which can lie within the sheet, or at which the proposed paths stopped at over 2.1 Å from the middle on that side, if the way from there has the same top. A barrier is the path's top over that landing, so it leaves out the energy to get away again afterwards. The binding energy is the free atom's and the empty sheet's, less that of the deepest minimum that counts, which needn't lie on the path. A height is over the sheet's middle plane, as that lies about the atom. The solid metal is fcc Pt. Where the atom slides on from such a landing, over humps of under 0.1 eV, to a minimum that still lies over 0.2 Å on its side, that is the landing instead.", "empty_sheet": {"cell": "Mo26S54", "unstrained_lattice_constant_A": 3.172, "faces_are_alike": true, "widest_straight_channel_radius_to_the_nuclei_A": 1.92, "cell_moment_muB": {"r²SCAN+rVV10": 0.0, "HSE06+rVV10": 0.0, "rev-vdW-DF2": 0.0, "RPBE": 0.0}, "highest_filled_and_lowest_empty_level_from_the_upper_vacuum_eV": {"r²SCAN+rVV10": [-5.96, -5.46], "HSE06+rVV10": [-6.27, -5.38]}, "about": "This is the lowest form that was found from starts near the plain cut. One whose atoms have hopped to other sites could be lower.", "largest_move_as_the_opening_relaxed_A": 0.09}, "free_atom_moment_muB": {"r²SCAN+rVV10": 2.0, "HSE06+rVV10": 2.0, "rev-vdW-DF2": 2.0, "RPBE": 2.0}, "outcome": "From above the atom can stop at a height of 0.5 Å, but a way that never rises more than 0.1 eV above that leads on to a minimum that is 0.86 eV lower, in r²SCAN+rVV10 on the coarser k-mesh. So that minimum is taken as the landing. In r²SCAN+rVV10 the opening holds the atom 5.6 eV more tightly than the perfect sheet does, so getting away costs more than passing.", "energies": {"barrier_from_above_eV": {"r²SCAN+rVV10": 0.15, "HSE06+rVV10": 0.16, "rev-vdW-DF2": 0.11, "RPBE": 0.13}, "binding_energy_eV": {"r²SCAN+rVV10": 8.67, "HSE06+rVV10": 9.0, "rev-vdW-DF2": 8.16, "RPBE": 6.91}, "top_over_the_free_atom_eV": {"r²SCAN+rVV10": -8.53, "HSE06+rVV10": -8.84, "rev-vdW-DF2": -8.05, "RPBE": -6.79}, "deepest_minimum_over_the_solid_metal_eV": {"r²SCAN+rVV10": -2.56}, "top_over_the_solid_metal_eV": {"r²SCAN+rVV10": -2.42}, "deepest_minimum_over_an_adatom_on_the_perfect_sheet_eV": {"r²SCAN+rVV10": -5.56, "HSE06+rVV10": -6.11, "rev-vdW-DF2": -5.08, "RPBE": -4.78}, "top_over_an_adatom_on_the_perfect_sheet_eV": {"r²SCAN+rVV10": -5.41, "HSE06+rVV10": -5.95, "rev-vdW-DF2": -4.96, "RPBE": -4.65}}, "agreement": {"barrier_from_above": "The 4 functionals span 0.05 eV (33% of r²SCAN+rVV10's value), and agree on the sign.", "binding_energy": "The 4 functionals span 2.09 eV (24% of r²SCAN+rVV10's value), and agree on the sign.", "top_over_the_free_atom": "The 4 functionals span 2.05 eV (24% of r²SCAN+rVV10's value), and agree on the sign."}, "landing_from_above": {"height_A": 0.23, "nearest_neighbours_A": {"S": [2.32, 2.32, 2.35, 2.35, 2.51], "Mo": [2.78, 2.78]}, "guest_hirshfeld_moment_muB": 0.0, "guest_bader_charge_e": 0.25, "largest_move_of_a_sheet_atom_A": 0.33, "cell_moment_muB": {"r²SCAN+rVV10": 0.0, "HSE06+rVV10": 0.0, "rev-vdW-DF2": 0.0, "RPBE": 0.0}, "highest_filled_and_lowest_empty_level_from_the_upper_vacuum_eV": {"r²SCAN+rVV10": [-5.61, -5.01], "HSE06+rVV10": [-5.95, -4.82]}}, "top_of_the_path": {"height_A": 0.0, "nearest_neighbours_A": {"S": [2.33, 2.33, 2.33, 2.33], "Mo": [2.74, 2.74]}, "guest_hirshfeld_moment_muB": 0.0, "guest_bader_charge_e": 0.25, "largest_move_of_a_sheet_atom_A": 0.11, "cell_moment_muB": {"r²SCAN+rVV10": 0.0, "HSE06+rVV10": 0.0, "rev-vdW-DF2": 0.0, "RPBE": 0.0}, "highest_filled_and_lowest_empty_level_from_the_upper_vacuum_eV": {"r²SCAN+rVV10": [-5.63, -5.04], "HSE06+rVV10": [-5.97, -4.87]}, "energy_of_bending_the_sheet_alone_eV": 0.37}, "path": {"about": "From above to below, in r²SCAN+rVV10, without the finer mesh. Energies count from the landing from above, and the images' include the smearing's entropy.", "steps": [{"minimum_eV": 0.0, "height_A": 0.23, "nearest_neighbours_A": {"S": [2.32, 2.32, 2.35, 2.35, 2.51], "Mo": [2.78, 2.78]}}, {"hop": "climbed", "top_eV": 0.14, "images_height_A": [0.23, 0.14, 0.0, -0.14, -0.23], "images_eV": [0.0, 0.07, 0.14, 0.06, 0.0], "images_cell_moment_muB": [0.0, 0.0, 0.0, 0.0, 0.0]}, {"minimum_eV": 0.0, "height_A": -0.23, "nearest_neighbours_A": {"S": [2.32, 2.32, 2.35, 2.35, 2.51], "Mo": [2.78, 2.78]}}], "crosses_this_far_from_the_axis_A": 0.6}, "structures": {"about": "Cartesian positions in Å, from r²SCAN+rVV10, of the guest and of 24 of the sheet's atoms about its way.", "cell": [[14.276, 8.242, 0.0], [-14.276, 8.242, 0.0], [0.0, 0.0, 17.0]], "empty": ["Mo 3.17 -0.05 0.00", "S -3.13 1.81 1.54", "S -3.13 1.81 -1.54", "S 1.66 -0.96 1.57", "S 1.66 -0.96 -1.57", "Mo -1.54 2.77 0.00", "S 0.00 1.92 1.57", "S 0.00 1.92 -1.57", "S -1.59 4.62 1.55", "S -1.59 4.62 -1.55", "Mo 1.54 2.77 0.00", "S 3.13 1.81 1.55", "S 3.13 1.81 -1.55", "Mo -1.63 -2.72 0.00", "S 0.00 -3.61 1.55", "S 0.00 -3.61 -1.55", "Mo 1.63 -2.72 0.00", "S -3.20 -3.68 1.55", "S -3.20 -3.68 -1.55", "S -4.79 -0.93 1.55", "S -4.79 -0.93 -1.55", "Mo -3.17 -0.05 0.00", "S -1.66 -0.96 1.57", "S -1.66 -0.96 -1.57"], "landing_from_above": ["Pt -0.49 0.28 0.28", "Mo 3.21 -0.02 -0.14", "S -3.21 1.85 1.63", "S -3.15 1.82 -1.46", "S 1.49 -0.86 1.31", "S 1.78 -1.03 -1.77", "Mo -1.58 2.83 0.10", "S 0.03 2.03 1.72", "S 0.02 1.84 -1.41", "S -1.60 4.67 1.62", "S -1.59 4.59 -1.52", "Mo 1.64 2.82 0.04", "S 3.19 1.78 1.50", "S 3.16 1.87 -1.60", "Mo -1.62 -2.83 0.04", "S 0.05 -3.66 1.50", "S -0.04 -3.67 -1.60", "Mo 1.63 -2.77 -0.14", "S -3.21 -3.71 1.59", "S -3.21 -3.67 -1.54", "S -4.84 -0.95 1.62", "S -4.77 -0.92 -1.52", "Mo -3.25 -0.05 0.10", "S -1.74 -1.04 1.72", "S -1.58 -0.94 -1.41"], "top_of_the_path": ["Pt -0.53 0.31 0.00", "Mo 3.21 -0.03 0.00", "S -3.18 1.84 1.54", "S -3.18 1.84 -1.54", "S 1.65 -0.96 1.56", "S 1.65 -0.95 -1.56", "Mo -1.58 2.84 0.00", "S 0.02 1.94 1.57", "S 0.02 1.94 -1.57", "S -1.60 4.63 1.57", "S -1.60 4.63 -1.57", "Mo 1.64 2.82 0.00", "S 3.18 1.82 1.55", "S 3.18 1.82 -1.55", "Mo -1.62 -2.83 0.00", "S 0.01 -3.67 1.55", "S 0.01 -3.67 -1.55", "Mo 1.63 -2.76 0.00", "S -3.21 -3.69 1.57", "S -3.21 -3.69 -1.57", "S -4.81 -0.93 1.57", "S -4.81 -0.93 -1.57", "Mo -3.25 -0.06 0.00", "S -1.67 -0.99 1.57", "S -1.67 -0.99 -1.57"]}, "run_times": ["relaxation with r²SCAN+rVV10 in our DFT code (3 atoms): 6 s on 8 vCPUs (AMD EPYC).", "starting structures, relaxed by the learned potential PET-MAD-S 1.6 (80 atoms): 63 s on 4 vCPUs (AMD EPYC).", "r²SCAN+rVV10 relaxations in our DFT code, with searches for lower electronic states, 27 runs (80 to 81 atoms): 99 to 829 s each on 16 vCPUs (AMD EPYC, Intel Xeon).", "a search for resting places and paths, by the learned potential PET-MAD-S 1.6 (81 atoms): 274 s on 8 vCPUs (AMD EPYC).", "r²SCAN+rVV10 climbing elastic band in our DFT code, with a search for lower electronic states at its top, 5 runs (81 atoms): 448 to 1,002 s each on 16 vCPUs (AMD EPYC, Intel Xeon).", "single points in our DFT code, with searches for lower electronic states, by r²SCAN+rVV10, rev-vdW-DF2, RPBE, 4 runs (1 to 81 atoms): 229 to 2,253 s each on 16 vCPUs (AMD EPYC, Intel Xeon).", "HSE06+rVV10 single point in our DFT code, started from r²SCAN+rVV10's, with searches for lower electronic states, 3 runs (1 to 81 atoms): 45 to 61 s each on one H200.", "HSE06+rVV10 single point in our DFT code, started from r²SCAN+rVV10's, with searches for lower electronic states (81 atoms): 63 s on one H100.", "single points in our DFT code, with searches for lower electronic states, by r²SCAN+rVV10 (80 atoms): 639 s on 16 vCPUs (Intel Xeon).", "r²SCAN+rVV10 relaxation of the solid metal in our DFT code (1 atoms): 10 s on 8 vCPUs (AMD EPYC)."]}